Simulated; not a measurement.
{"material": "amorphous Ta₅₆Ti₄₄ oxide", "family": "amorphous high-κ oxides", "design": {"base": "Ta", "second": "Ti", "second_percent": 44, "third": null, "third_percent": 0, "fourth": null, "fourth_percent": 0, "nitrogen": 0}, "nominal_atomic_percent": {"O": 69.51, "Ta": 17.07, "Ti": 13.41}, "method": "One cell of this glass, which learned potentials quenched from the melt and DFT then relaxed. One cell's values scatter about the glass's. Springs kept the hot anions from pairing. So fast a quench leaves more disorder than a real glass has, and the composition may really crystallise or unmix. VASP then calculated the cells in r²SCAN+rVV10 at one k-point, without spin. A cell counts as relaxed if no force is over 0.15 eV/Å. A learned potential proposes how the ions follow a strain or a field, and directions in which it slides are pinned. That can leave one cell's modulus a fifth too high. The moduli are Voigt's averages, an upper bound. Neighbours are counted within 1.32 times the cation's usual distance to its three nearest anions, and their means are over the cations. The mean bond length averages each kind of bond's median. The formation energy is from the elements' crystals and molecules, whose runs had their own cutoff and k-meshes, with no correction. The electrons' responses are plain r²SCAN's. The spectrum is of independent electrons on a finer mesh, with the empty bands raised by HSE06's shift. Tauc's line is fitted where α is 30,000 to 200,000 per cm, and no gap is given where it ends well below the cells' lowest transitions. The index is at 633 nm, from ε∞ in a finite field, with that spectrum's dispersion.", "check_against_measurements": {"summary": "Against measurements on dense films and bulk glasses of oxides and oxynitrides, this method's mean error, and its root-mean-square error in a change, were: density 1% low and 5% (45 cases); Young's modulus 18% low and 21% (29 cases); index 1% high and 3% (34 cases); dielectric constant κ 3% low and 37% (76 cases); Tauc gap 13% low and 23% (31 cases, and 1 with no value). Over amorphous materials of all sorts, they were 1% high and 2% for 50 bond lengths, and 1% high and 13% for 53 coordination numbers. No formation energy or thermal conductivity was compared.", "properties": {"density": {"bar": "met", "least_change_taken_as_resolved": "12%"}, "Young's modulus": {"bar": "missed, with an error in a change of 21% (23% among films), against a bar of 11% and 64% for predicting no change", "least_change_taken_as_resolved": "26%"}, "refractive index": {"bar": "missed, with an error in a change of 4.1% among films, against a bar of 3.5% and 19% for predicting no change", "least_change_taken_as_resolved": "7%"}, "dielectric constant κ": {"bar": "missed, with an error in a change of 37% (45% among films), against a bar of 15% and 90% for predicting no change", "least_change_taken_as_resolved": "57%"}, "Tauc gap": {"bar": "missed, with an error in a change of 23%, against a bar of 9% and 39% for predicting no change", "least_change_taken_as_resolved": "26%"}, "mean bond length": {"bar": "missed, with an error in a change of 2.7% among films, against a bar of 2% and 22% for predicting no change", "least_change_taken_as_resolved": "4%"}, "mean coordination number": {"bar": "missed, with an error in a change of 13% (15% among films), against a bar of 10% and 69% for predicting no change", "least_change_taken_as_resolved": "17%"}}}, "atoms_in_the_cell": {"O": 68, "Ta": 16, "Ti": 14}, "density_g_per_cm3": 6.147, "youngs_modulus_gpa": 98.479, "mean_coordination": 5.567, "mean_bond_length_angstrom": 1.943, "formation_energy_ev_per_atom": -3.13, "bulk_modulus_gpa": 72.256, "shear_modulus_gpa": 38.684, "failures": [], "structure_from_the_learned_potential": {"cubic_cell_side_angstrom": 10.831, "positions_angstrom": {"O": [[4.807, 3.157, 2.5], [6.624, 2.729, 8.622], [8.996, 9.632, 1.784], [7.175, 5.033, 10.233], [1.566, 7.603, 5.437], [4.597, 9.163, 8.487], [1.924, 9.168, 8.671], [7.144, 2.87, 6.052], [5.118, 0.081, 2.302], [10.802, 2.997, 3.176], [1.56, 1.437, 9.43], [4.774, 10.505, 10.524], [6.666, 7.596, 8.992], [6.13, 4.948, 4.302], [4.135, 1.524, 8.997], [9.06, 1.738, 1.253], [1.851, 3.694, 0.566], [10.745, 5.584, 4.596], [4.448, 5.892, 9.038], [6.161, 8.402, 6.494], [4.546, 5.689, 1.413], [9.775, 3.558, 6.824], [2.659, 0.873, 3.986], [0.483, 0.392, 2.283], [1.539, 2.69, 5.389], [6.43, 8.379, 0.951], [8.718, 8.831, 7.244], [10.34, 8.791, 4.985], [8.94, 1.902, 9.304], [2.0, 6.452, 8.976], [10.103, 10.428, 10.392], [4.357, 3.831, 7.526], [8.816, 6.391, 8.43], [7.145, 6.187, 2.395], [3.18, 1.38, 0.932], [7.193, 10.336, 9.68], [3.92, 8.028, 10.708], [3.459, 7.222, 7.093], [2.235, 6.653, 3.33], [8.084, 10.427, 4.974], [9.242, 7.179, 3.237], [1.396, 5.004, 6.74], [4.715, 2.513, 5.319], [1.685, 9.983, 0.259], [3.868, 5.327, 5.62], [10.584, 5.053, 9.796], [8.019, 6.521, 5.702], [6.629, 1.466, 0.244], [3.925, 8.942, 5.109], [4.662, 3.537, 10.403], [3.306, 0.232, 6.644], [6.029, 0.407, 7.3], [2.336, 4.03, 9.007], [9.461, 4.767, 1.122], [6.476, 5.118, 7.356], [6.845, 8.753, 3.396], [5.509, 10.686, 4.9], [10.608, 0.623, 5.011], [4.599, 7.291, 3.468], [7.068, 1.593, 3.583], [7.134, 3.559, 1.811], [1.878, 6.462, 0.758], [8.921, 7.404, 0.373], [8.549, 0.99, 6.809], [10.768, 10.637, 7.601], [3.523, 9.053, 2.225], [0.587, 8.398, 2.36], [8.635, 4.171, 3.902]], "Ta": [[0.829, 1.427, 3.804], [8.907, 5.869, 10.2], [0.306, 7.376, 3.971], [0.822, 10.602, 9.236], [5.727, 4.51, 9.148], [5.133, 9.332, 3.5], [6.003, 1.84, 2.071], [9.577, 10.076, 6.125], [5.639, 4.09, 5.948], [2.95, 2.598, 10.295], [3.068, 5.3, 7.615], [9.121, 3.396, 2.212], [5.965, 8.903, 10.078], [3.371, 7.104, 1.646], [3.311, 7.084, 4.984], [4.919, 9.781, 6.711]], "Ti": [[3.144, 7.9, 8.918], [0.268, 4.139, 5.703], [7.006, 0.956, 5.375], [3.453, 10.43, 0.883], [10.827, 9.788, 1.364], [5.792, 1.098, 9.182], [8.041, 8.111, 1.973], [8.097, 5.881, 4.058], [1.427, 5.147, 10.322], [7.63, 7.382, 7.299], [5.866, 4.849, 2.415], [8.417, 2.565, 7.554], [8.503, 0.807, 10.591], [3.159, 1.619, 5.571]]}}, "structure_relaxed_by_dft": {"cubic_cell_side_angstrom": 10.792, "positions_angstrom": {"O": [[4.75, 3.209, 2.505], [6.573, 2.743, 8.535], [8.932, 9.686, 1.782], [7.142, 4.942, 10.222], [1.645, 7.714, 5.325], [4.645, 9.135, 8.455], [1.979, 9.113, 8.707], [7.124, 2.848, 6.01], [5.133, 0.113, 2.325], [10.553, 2.903, 3.582], [1.541, 1.44, 9.416], [4.677, 10.503, 10.498], [6.626, 7.535, 9.14], [6.089, 5.016, 4.295], [4.102, 1.536, 8.903], [8.988, 1.796, 1.28], [1.855, 3.755, 0.546], [0.061, 5.522, 4.472], [4.377, 5.906, 8.977], [6.11, 8.214, 6.514], [4.453, 5.656, 1.274], [9.724, 3.55, 6.715], [2.708, 0.828, 3.915], [0.469, 0.617, 2.148], [1.543, 2.52, 5.413], [6.256, 8.619, 1.207], [8.553, 8.839, 7.369], [10.151, 8.458, 5.209], [8.869, 1.897, 9.265], [1.924, 6.438, 8.805], [10.064, 10.416, 10.377], [4.351, 3.85, 7.472], [8.774, 6.327, 8.469], [7.06, 6.201, 2.264], [3.205, 1.471, 0.968], [7.134, 10.311, 9.712], [3.961, 7.979, 10.622], [3.464, 7.189, 6.984], [2.234, 6.629, 3.245], [8.181, 10.39, 4.891], [9.219, 7.144, 3.165], [1.388, 4.857, 6.571], [4.703, 2.482, 5.282], [1.683, 9.974, 0.318], [3.843, 5.276, 5.53], [10.501, 4.974, 9.796], [8.088, 6.539, 5.743], [6.572, 1.524, 0.236], [4.074, 8.856, 4.963], [4.641, 3.527, 10.329], [3.34, 0.101, 6.567], [6.07, 0.366, 7.238], [2.321, 4.025, 8.932], [9.447, 4.749, 1.235], [6.456, 5.152, 7.303], [6.96, 8.485, 3.592], [5.63, 10.559, 4.833], [0.006, 0.199, 4.962], [4.636, 7.165, 3.326], [7.098, 1.641, 3.545], [7.079, 3.608, 1.866], [1.778, 6.559, 0.654], [8.811, 7.417, 0.377], [8.609, 0.997, 6.741], [10.751, 10.532, 7.61], [3.535, 9.004, 2.203], [0.582, 8.548, 2.482], [8.564, 4.365, 3.971]], "Ta": [[0.844, 1.315, 3.852], [8.839, 5.815, 10.237], [0.3, 7.347, 3.975], [0.848, 10.536, 9.243], [5.671, 4.543, 9.088], [5.279, 9.193, 3.357], [5.946, 1.892, 2.058], [9.527, 9.931, 6.19], [5.621, 4.073, 5.904], [2.915, 2.617, 10.235], [2.973, 5.267, 7.484], [8.997, 3.411, 2.338], [5.893, 8.893, 10.133], [3.313, 7.098, 1.574], [3.342, 7.045, 4.879], [4.962, 9.706, 6.634]], "Ti": [[3.198, 7.817, 8.841], [0.2, 4.009, 5.496], [7.066, 0.929, 5.305], [3.439, 10.477, 0.96], [10.787, 9.866, 1.398], [5.764, 1.133, 9.103], [8.035, 8.133, 1.972], [7.929, 6.03, 4.063], [1.398, 5.173, 10.233], [7.557, 7.305, 7.349], [5.759, 4.946, 2.39], [8.396, 2.563, 7.504], [8.446, 0.835, 10.591], [3.184, 1.53, 5.524]]}}, "run_times": ["melt and quench on the learned potential PET-MAD-S 1.6 (with VASP's single points, to correct its pressure), 6 runs (98 to 102 atoms): 7,390 to 12,454 s each on 4 vCPUs (AMD EPYC).", "r²SCAN+rVV10 relaxation in VASP, 6 runs (98 to 102 atoms): 874 to 1,801 s each on 16 vCPUs (AMD EPYC).", "r²SCAN response to a field in VASP, 4 runs (98 to 102 atoms): 1,545 to 3,071 s each on 16 vCPUs (AMD EPYC).", "r²SCAN+rVV10 force constants in VASP, 4 runs (98 to 102 atoms): 515 to 866 s each on 16 vCPUs (AMD EPYC).", "r²SCAN+rVV10 elastic constants in VASP, 6 runs (98 to 102 atoms): 950 to 1,437 s each on 16 vCPUs (AMD EPYC).", "HSE06 levels in VASP, 4 runs (98 to 102 atoms): 228 to 452 s each on 16 vCPUs (AMD EPYC, Intel Xeon).", "r²SCAN optical spectrum in VASP, 4 runs (98 to 102 atoms): 509 to 1,140 s each on 16 vCPUs (AMD EPYC, Intel Xeon).", "r²SCAN response to a field in VASP (again, by damped steps, as the Born charges had missed their sum rule) (98 atoms): 3,509 s on 16 vCPUs (AMD EPYC)."]}